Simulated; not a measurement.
{"pair": "Ge–I", "atomic_numbers": [32, 53], "series": ["Short-range repulsion between Ge and another atom", "Short-range repulsion between I and another atom"], "about": "The energy of two neutral atoms as they're pushed together, over that of the separate atoms in the same method. It sets how an ion scatters and slows in plasma etching, sputtering and implantation. Each value is that of the lowest electronic state found with the nuclei at rest. A real collision can be too fast to stay in that state, and can eject electrons, and in a solid the neighbours change the last few eV.", "method": "All-electron calculations in PySCF, spin-unrestricted, with scalar relativity (spin-free X2C), Gaussian nuclei, density fitting and no spin–orbit coupling. The basis is Dyall's uncontracted all-electron triple-zeta one, to which we added even-tempered diffuse functions, and d and f functions in its gaps. It has no counterpoise correction. Of the functionals, r²SCAN is the main one, and only ωB97M-V has a term for dispersion.", "search": "At each distance r²SCAN searched the spins and the numbers of filled σ, π, δ and φ orbitals, in the like double-zeta basis, with real orbitals and the symmetry C2v. It moved one electron at a time, tried the neighbouring distances' configurations and orbitals, and tried opposite spins on the two atoms. The other methods ranked up to twelve of its configurations within 2 eV of its lowest, in that basis. Its own lowest few and each of theirs were then run in the triple-zeta basis, where each method gives its lowest. They all start from r²SCAN's orbitals, so they can miss a state that it puts higher or lacks, as where Hartree–Fock would part the two spins further, or slide into another of the same symmetry. No solution's stability was tested, so one may be a saddle point, and too high. For each free atom, up to eight within 2 eV were run in every method. A d-block atom was also run from every high-spin filling of its s and d orbitals, and of their hybrids. Under about 100 eV, Hartree–Fock then made a like search of its own for the pair, and gives the lower of its two results. MP2 and CCSD(T) weren't run on that search's states.", "correlated_methods": "CCSD(T) is unrestricted MP2 in the triple-zeta basis, plus the difference between CCSD(T) and MP2 in the double-zeta one, without its highest empty orbitals. For the pair it's the lowest over the configurations that are lowest in r²SCAN, ωB97M-V or MP2. A run with an amplitude over 0.6 has broken down, and isn't counted, for the pair or for an atom. CCSD(T) also needs the same Hartree–Fock determinant in both bases. So under 100 eV it isn't given where a jump in the difference between their MP2 correlation energies suggests otherwise, as at about 0.2% of points. MP2 and CCSD(T) correlate the outer 31 of the 85 electrons, and are given only at distances where a gap still lies between those and the rest. In MP2 tests of four heavy pairs that freeze shallow shells, that raised the repulsion by up to 4% at 20 to 110 eV, and by up to 16% at a few eV.", "formulas": "ZBL, Kr–C and Molière aren't calculations of this pair. They're the general screened Coulomb formulas that simulators of sputtering and implantation use, with the last two on Firsov's screening length, as in SDTrimSP's manual (Mutzke et al., report IPP 2019-02).", "numerical_checks": "A sample of 89 pairs was searched again, about twice as widely. Atoms with open d shells are the hardest to search, and there is one such atom in 39 of those pairs, and two in 14. Of the sample's 1845 distances, the second search was over 0.05 eV lower at 5 (at worst by 0.08 eV, for Mg–La at 2.2 Å, or 4% of its energy of 2.11 eV), and the first at 4 (at worst by 0.12 eV, for Br–Zr at 2 Å, or 7.1% of its energy of -1.67 eV). At 24 test geometries of 12 pairs, a much finer grid, exact integrals on the same density, and dropping fewer nearly dependent functions each moved r²SCAN's repulsion by at most 0.004 eV, and at most 0.7%.", "lab_check": "This sort of pair hasn't been checked against measurements, which we have only for pairs of noble gases. Pairs of noble gases missed our check against 26 curves of 14 pairs, which were fitted to the scattering of fast beams between 1954 and 1974, and mostly come from one review (Leonas, Sov. Phys. Usp. 15, 266 (1973)). At the middles of those curves, from 0.4 to 78 eV, r²SCAN's closest approach is off by a mean 5.4% (the mark was 5%, the signed mean is +3.7% and the worst 13%), CCSD(T)'s by 5.4% and the ZBL formula's by 9.7%. In its changes between pairs, of a mean 0.61 Å, r²SCAN is off by 21% (the mark was a third), with the right sign in 219 of the 222 over 0.1 Å.", "free_atoms_in_r²SCAN": {"Ge": {"spin": 2, "highest_filled_level_eV": -4.69}, "I": {"spin": 1, "highest_filled_level_eV": -7.0}}, "energies_eV": [{"distance_Å": 0.3, "r²SCAN": 10089.5, "LDA": 10063.3, "PBE0": 10083.2, "ωB97M-V": 10089.1, "Hartree–Fock": 10102.0, "ZBL": 10432.6, "Kr–C": 9936.5, "Molière": 10533.2}, {"distance_Å": 0.35, "r²SCAN": 6825.2, "LDA": 6803.2, "PBE0": 6820.8, "ωB97M-V": 6825.9, "Hartree–Fock": 6839.1, "ZBL": 6992.8, "Kr–C": 6653.6, "Molière": 7376.5}, {"distance_Å": 0.4, "r²SCAN": 4806.3, "LDA": 4788.1, "PBE0": 4803.6, "ωB97M-V": 4807.8, "Hartree–Fock": 4821.7, "ZBL": 4851.1, "Kr–C": 4600.1, "Molière": 5327.7}, {"distance_Å": 0.45, "r²SCAN": 3381.3, "LDA": 3367.8, "PBE0": 3379.0, "ωB97M-V": 3382.7, "Hartree–Fock": 3390.3, "ZBL": 3459.2, "Kr–C": 3263.5, "Molière": 3933.4}, {"distance_Å": 0.5, "r²SCAN": 2436.2, "LDA": 2425.0, "PBE0": 2434.8, "ωB97M-V": 2437.8, "Hartree–Fock": 2444.9, "ZBL": 2522.5, "Kr–C": 2365.3, "Molière": 2951.3}, {"distance_Å": 0.6, "r²SCAN": 1369.1, "LDA": 1360.4, "PBE0": 1368.3, "ωB97M-V": 1370.9, "Hartree–Fock": 1378.1, "ZBL": 1413.3, "Kr–C": 1308.1, "Molière": 1719.3}, {"distance_Å": 0.7, "r²SCAN": 819.4, "LDA": 812.7, "PBE0": 819.1, "ωB97M-V": 821.1, "Hartree–Fock": 827.8, "ZBL": 834.5, "Kr–C": 762.7, "Molière": 1033.7}, {"distance_Å": 0.8, "r²SCAN": 498.9, "LDA": 493.4, "PBE0": 498.8, "ωB97M-V": 500.3, "Hartree–Fock": 506.1, "MP2": 500.0, "CCSD(T)": 501.3, "ZBL": 512.4, "Kr–C": 462.2, "Molière": 635.1}, {"distance_Å": 0.9, "r²SCAN": 305.4, "LDA": 301.1, "PBE0": 305.4, "ωB97M-V": 306.6, "Hartree–Fock": 310.9, "MP2": 305.5, "CCSD(T)": 306.6, "ZBL": 324.3, "Kr–C": 288.3, "Molière": 396.6}, {"distance_Å": 1.0, "r²SCAN": 191.5, "LDA": 188.1, "PBE0": 191.6, "ωB97M-V": 192.5, "Hartree–Fock": 195.8, "MP2": 191.2, "CCSD(T)": 192.1, "ZBL": 210.6, "Kr–C": 183.7, "Molière": 250.8}, {"distance_Å": 1.1, "r²SCAN": 123.7, "LDA": 120.9, "PBE0": 123.9, "ωB97M-V": 124.5, "Hartree–Fock": 127.3, "MP2": 123.2, "CCSD(T)": 124.1, "ZBL": 139.7, "Kr–C": 119.0, "Molière": 160.2}, {"distance_Å": 1.2, "r²SCAN": 81.72, "LDA": 79.31, "PBE0": 81.89, "ωB97M-V": 82.4, "Hartree–Fock": 85.01, "MP2": 81.21, "CCSD(T)": 82.01, "ZBL": 94.55, "Kr–C": 78.01, "Molière": 103.2}, {"distance_Å": 1.3, "r²SCAN": 54.5, "LDA": 52.38, "PBE0": 54.65, "ωB97M-V": 55.06, "Hartree–Fock": 57.57, "MP2": 54.02, "CCSD(T)": 54.78, "ZBL": 65.12, "Kr–C": 51.65, "Molière": 66.92}, {"distance_Å": 1.4, "r²SCAN": 36.19, "LDA": 34.29, "PBE0": 36.31, "ωB97M-V": 36.64, "Hartree–Fock": 39.04, "MP2": 35.74, "CCSD(T)": 36.45, "ZBL": 45.58, "Kr–C": 34.46, "Molière": 43.67}, {"distance_Å": 1.5, "r²SCAN": 23.57, "LDA": 21.88, "PBE0": 23.68, "ωB97M-V": 23.95, "Hartree–Fock": 26.22, "MP2": 23.19, "CCSD(T)": 23.83, "ZBL": 32.38, "Kr–C": 23.14, "Molière": 28.64}, {"distance_Å": 1.6, "r²SCAN": 14.81, "LDA": 13.31, "PBE0": 14.91, "ωB97M-V": 15.13, "Hartree–Fock": 17.24, "MP2": 14.49, "CCSD(T)": 15.07, "ZBL": 23.32, "Kr–C": 15.62, "Molière": 18.86}, {"distance_Å": 1.8, "r²SCAN": 4.505, "LDA": 3.325, "PBE0": 4.595, "ωB97M-V": 4.767, "Hartree–Fock": 6.555, "MP2": 4.339, "CCSD(T)": 4.775, "ZBL": 12.53, "Kr–C": 7.207, "Molière": 8.279}, {"distance_Å": 2.0, "r²SCAN": -0.324, "LDA": -1.282, "PBE0": -0.239, "ωB97M-V": -0.081, "Hartree–Fock": 1.456, "MP2": -0.366, "CCSD(T)": -0.042, "ZBL": 6.998, "Kr–C": 3.37, "Molière": 3.679}, {"distance_Å": 2.2, "r²SCAN": -2.416, "LDA": -3.234, "PBE0": -2.336, "ωB97M-V": -2.177, "Hartree–Fock": -0.82, "MP2": -2.369, "CCSD(T)": -2.129, "ZBL": 4.032, "Kr–C": 1.593, "Molière": 1.651}], "closest_approach": {"about": "The turning point of a head-on collision with that energy in the centre-of-mass frame, by interpolating each method's energies.", "values": [{"energy_eV": 1, "distance_Å": {"r²SCAN": 1.927, "LDA": 1.881, "PBE0": 1.931, "ωB97M-V": 1.939, "Hartree–Fock": 2.028, "MP2": 1.923, "CCSD(T)": 1.94, "ZBL": 2.743, "Kr–C": 2.325, "Molière": 2.326}, "formulas'_errors_in_%_of_r²SCAN's_distance": {"ZBL": 42.4, "Kr–C": 20.7, "Molière": 20.7}, "of_the_methods_but_Hartree–Fock": {"spread_in_%_of_r²SCAN's_distance": 3.1, "against_ZBL": "all stop the atoms closer together"}}, {"energy_eV": 3, "distance_Å": {"r²SCAN": 1.847, "LDA": 1.81, "PBE0": 1.85, "ωB97M-V": 1.856, "Hartree–Fock": 1.923, "MP2": 1.843, "CCSD(T)": 1.857, "ZBL": 2.311, "Kr–C": 2.031, "Molière": 2.051}, "formulas'_errors_in_%_of_r²SCAN's_distance": {"ZBL": 25.1, "Kr–C": 9.9, "Molière": 11.0}, "of_the_methods_but_Hartree–Fock": {"spread_in_%_of_r²SCAN's_distance": 2.5, "against_ZBL": "all stop the atoms closer together"}}, {"energy_eV": 10, "distance_Å": {"r²SCAN": 1.675, "LDA": 1.651, "PBE0": 1.677, "ωB97M-V": 1.68, "Hartree–Fock": 1.719, "MP2": 1.67, "CCSD(T)": 1.68, "ZBL": 1.876, "Kr–C": 1.715, "Molière": 1.754}, "formulas'_errors_in_%_of_r²SCAN's_distance": {"ZBL": 12.0, "Kr–C": 2.4, "Molière": 4.7}, "of_the_methods_but_Hartree–Fock": {"spread_in_%_of_r²SCAN's_distance": 1.8, "against_ZBL": "all stop the atoms closer together"}}, {"energy_eV": 30, "distance_Å": {"r²SCAN": 1.444, "LDA": 1.431, "PBE0": 1.445, "ωB97M-V": 1.448, "Hartree–Fock": 1.467, "MP2": 1.441, "CCSD(T)": 1.447, "ZBL": 1.523, "Kr–C": 1.435, "Molière": 1.489}, "formulas'_errors_in_%_of_r²SCAN's_distance": {"ZBL": 5.4, "Kr–C": -0.7, "Molière": 3.1}, "of_the_methods_but_Hartree–Fock": {"spread_in_%_of_r²SCAN's_distance": 1.2, "against_ZBL": "all stop the atoms closer together"}}, {"energy_eV": 100, "distance_Å": {"r²SCAN": 1.151, "LDA": 1.145, "PBE0": 1.151, "ωB97M-V": 1.153, "Hartree–Fock": 1.159, "MP2": 1.15, "CCSD(T)": 1.152, "ZBL": 1.185, "Kr–C": 1.141, "Molière": 1.207}, "formulas'_errors_in_%_of_r²SCAN's_distance": {"ZBL": 3.0, "Kr–C": -0.9, "Molière": 4.9}, "of_the_methods_but_Hartree–Fock": {"spread_in_%_of_r²SCAN's_distance": 0.7, "against_ZBL": "all stop the atoms closer together"}}, {"energy_eV": 300, "distance_Å": {"r²SCAN": 0.904, "LDA": 0.901, "PBE0": 0.904, "ωB97M-V": 0.905, "Hartree–Fock": 0.908, "MP2": 0.904, "CCSD(T)": 0.905, "ZBL": 0.918, "Kr–C": 0.891, "Molière": 0.961}, "formulas'_errors_in_%_of_r²SCAN's_distance": {"ZBL": 1.5, "Kr–C": -1.4, "Molière": 6.3}, "of_the_methods_but_Hartree–Fock": {"spread_in_%_of_r²SCAN's_distance": 0.4, "against_ZBL": "all stop the atoms closer together"}}, {"energy_eV": 1000, "distance_Å": {"r²SCAN": 0.66, "LDA": 0.659, "PBE0": 0.66, "ωB97M-V": 0.661, "Hartree–Fock": 0.662, "ZBL": 0.665, "Kr–C": 0.649, "Molière": 0.707}, "formulas'_errors_in_%_of_r²SCAN's_distance": {"ZBL": 0.6, "Kr–C": -1.8, "Molière": 7.0}, "of_the_methods_but_Hartree–Fock": {"spread_in_%_of_r²SCAN's_distance": 0.3, "against_ZBL": "all stop the atoms closer together"}}, {"energy_eV": 3000, "distance_Å": {"r²SCAN": 0.4678, "LDA": 0.4672, "PBE0": 0.4677, "ωB97M-V": 0.4679, "Hartree–Fock": 0.4682, "ZBL": 0.4722, "Kr–C": 0.4628, "Molière": 0.4971}, "formulas'_errors_in_%_of_r²SCAN's_distance": {"ZBL": 0.9, "Kr–C": -1.1, "Molière": 6.3}, "of_the_methods_but_Hartree–Fock": {"spread_in_%_of_r²SCAN's_distance": 0.1, "against_ZBL": "all stop the atoms closer together"}}]}, "momentum_transfer_cross_section": {"about": "The classical scattering integral of 1 − cos θ over the impact area, at that energy in the centre-of-mass frame, by our own quadrature. A calculated curve counts only where it's positive, so the pair's attraction is left out. The nuclear stopping is the energy that the moving atom loses to one at rest, integrated over the impact area, and so is that area times half its loss in a head-on collision. It's for the elements' mean masses, and leaves out electronic stopping.", "values": [{"energy_eV": 100, "area_Å²": {"r²SCAN": 4.86, "LDA": 4.8, "PBE0": 4.87, "ωB97M-V": 4.88, "Hartree–Fock": 4.95, "MP2": 4.85, "CCSD(T)": 4.87, "ZBL": 5.13, "Kr–C": 4.71, "Molière": 5.19}, "formulas'_errors_in_%_of_r²SCAN's_area": {"ZBL": 5.5, "Kr–C": -3.2, "Molière": 6.8}, "nuclear_stopping": {"Ge on I": {"energy_in_the_laboratory_eV": 157, "eV_Å²": {"r²SCAN": 354.0, "ZBL": 373.0}}, "I on Ge": {"energy_in_the_laboratory_eV": 275, "eV_Å²": {"r²SCAN": 618.0, "ZBL": 652.0}}}}, {"energy_eV": 300, "area_Å²": {"r²SCAN": 3.04, "LDA": 3.01, "PBE0": 3.04, "ωB97M-V": 3.04, "Hartree–Fock": 3.06, "MP2": 3.03, "CCSD(T)": 3.04, "ZBL": 3.14, "Kr–C": 2.96, "Molière": 3.39}, "formulas'_errors_in_%_of_r²SCAN's_area": {"ZBL": 3.6, "Kr–C": -2.5, "Molière": 11.7}, "nuclear_stopping": {"Ge on I": {"energy_in_the_laboratory_eV": 472, "eV_Å²": {"r²SCAN": 663.0, "ZBL": 687.0}}, "I on Ge": {"energy_in_the_laboratory_eV": 824, "eV_Å²": {"r²SCAN": 1160.0, "ZBL": 1200.0}}}}, {"energy_eV": 1000, "area_Å²": {"r²SCAN": 1.69, "LDA": 1.68, "PBE0": 1.69, "ωB97M-V": 1.7, "Hartree–Fock": 1.7, "ZBL": 1.71, "Kr–C": 1.63, "Molière": 1.92}, "formulas'_errors_in_%_of_r²SCAN's_area": {"ZBL": 1.0, "Kr–C": -3.9, "Molière": 13.6}, "nuclear_stopping": {"Ge on I": {"energy_in_the_laboratory_eV": 1572, "eV_Å²": {"r²SCAN": 1230.0, "ZBL": 1250.0}}, "I on Ge": {"energy_in_the_laboratory_eV": 2747, "eV_Å²": {"r²SCAN": 2150.0, "ZBL": 2180.0}}}}, {"energy_eV": 3000, "area_Å²": {"r²SCAN": 0.884, "LDA": 0.881, "PBE0": 0.884, "ωB97M-V": 0.884, "Hartree–Fock": 0.887, "ZBL": 0.9, "Kr–C": 0.862, "Molière": 1.01}, "formulas'_errors_in_%_of_r²SCAN's_area": {"ZBL": 1.8, "Kr–C": -2.5, "Molière": 14.8}, "nuclear_stopping": {"Ge on I": {"energy_in_the_laboratory_eV": 4717, "eV_Å²": {"r²SCAN": 1930.0, "ZBL": 1960.0}}, "I on Ge": {"energy_in_the_laboratory_eV": 8242, "eV_Å²": {"r²SCAN": 3370.0, "ZBL": 3430.0}}}}]}, "electronic_states": {"about": "In r²SCAN. The screening is the energy as a share of the bare nuclei's repulsion. The spin is the excess of electrons with one spin over those with the other, or 2S. Where S² is well over S(S + 1), the determinant mixes several spin states, and its spin needn't be the true ground state's. Other methods' spins are given where their lowest configuration's differs. A dipole is positive if the second atom's end is. The next configuration's energy is over the lowest's, and is given only where one that was run lies within 1 eV. It has to differ in its numbers of σ, π, δ or φ electrons, or of doubly filled orbitals.", "values": [{"distance_Å": 0.3, "screening": 0.124, "electrons": "32 σ, 37 π, 12 δ, 4 φ", "spin": 1, "S²": 0.78, "highest_filled_level_eV": -2.45, "dipole_D": -3.34, "next_configuration_eV": 0.18, "starts_tried": 17}, {"distance_Å": 0.35, "screening": 0.0978, "electrons": "32 σ, 36 π, 13 δ, 4 φ", "spin": 1, "S²": 0.75, "highest_filled_level_eV": -1.64, "dipole_D": -0.8, "next_configuration_eV": 0.93, "starts_tried": 11}, {"distance_Å": 0.4, "screening": 0.0787, "electrons": "32 σ, 36 π, 13 δ, 4 φ", "spin": 1, "S²": 0.75, "highest_filled_level_eV": -1.03, "dipole_D": -0.6, "spin_in_other_methods": {"Hartree–Fock": 3}, "starts_tried": 24}, {"distance_Å": 0.45, "screening": 0.0623, "electrons": "33 σ, 36 π, 14 δ, 2 φ", "spin": 5, "S²": 8.75, "highest_filled_level_eV": -2.95, "dipole_D": -0.67, "next_configuration_eV": 0.79, "starts_tried": 23}, {"distance_Å": 0.5, "screening": 0.0499, "electrons": "34 σ, 36 π, 14 δ, 1 φ", "spin": 3, "S²": 3.75, "highest_filled_level_eV": -3.85, "dipole_D": -2.6, "next_configuration_eV": 0.93, "starts_tried": 27}, {"distance_Å": 0.6, "screening": 0.0336, "electrons": "35 σ, 36 π, 14 δ", "spin": 3, "S²": 3.76, "highest_filled_level_eV": -3.08, "dipole_D": -0.67, "next_configuration_eV": 0.12, "starts_tried": 25}, {"distance_Å": 0.7, "screening": 0.0235, "electrons": "35 σ, 38 π, 12 δ", "spin": 3, "S²": 3.76, "highest_filled_level_eV": -2.59, "dipole_D": 0.84, "spin_in_other_methods": {"LDA": 1, "PBE0": 1, "ωB97M-V": 1, "Hartree–Fock": 1}, "next_configuration_eV": 0.05, "starts_tried": 23}, {"distance_Å": 0.8, "screening": 0.0163, "electrons": "36 σ, 37 π, 12 δ", "spin": 1, "S²": 0.79, "highest_filled_level_eV": -2.42, "dipole_D": 0.2, "next_configuration_eV": 0.29, "starts_tried": 18}, {"distance_Å": 0.9, "screening": 0.0113, "electrons": "36 σ, 37 π, 12 δ", "spin": 1, "S²": 0.77, "highest_filled_level_eV": -2.4, "dipole_D": 0.97, "next_configuration_eV": 0.78, "starts_tried": 14}, {"distance_Å": 1.0, "screening": 0.00784, "electrons": "36 σ, 37 π, 12 δ", "spin": 1, "S²": 0.76, "highest_filled_level_eV": -2.47, "dipole_D": 1.65, "starts_tried": 13}, {"distance_Å": 1.1, "screening": 0.00557, "electrons": "36 σ, 37 π, 12 δ", "spin": 1, "S²": 0.76, "highest_filled_level_eV": -2.57, "dipole_D": 2.08, "starts_tried": 12}, {"distance_Å": 1.2, "screening": 0.00402, "electrons": "36 σ, 37 π, 12 δ", "spin": 1, "S²": 0.76, "highest_filled_level_eV": -2.67, "dipole_D": 2.31, "starts_tried": 12}, {"distance_Å": 1.3, "screening": 0.0029, "electrons": "36 σ, 37 π, 12 δ", "spin": 1, "S²": 0.76, "highest_filled_level_eV": -2.77, "dipole_D": 2.45, "starts_tried": 12}, {"distance_Å": 1.4, "screening": 0.00207, "electrons": "36 σ, 37 π, 12 δ", "spin": 1, "S²": 0.76, "highest_filled_level_eV": -2.87, "dipole_D": 2.52, "starts_tried": 12}, {"distance_Å": 1.5, "screening": 0.00145, "electrons": "36 σ, 37 π, 12 δ", "spin": 1, "S²": 0.76, "highest_filled_level_eV": -2.97, "dipole_D": 2.53, "starts_tried": 9}, {"distance_Å": 1.6, "screening": 0.00097, "electrons": "36 σ, 37 π, 12 δ", "spin": 1, "S²": 0.76, "highest_filled_level_eV": -3.08, "dipole_D": 2.46, "starts_tried": 9}, {"distance_Å": 1.8, "screening": 0.000332, "electrons": "36 σ, 37 π, 12 δ", "spin": 1, "S²": 0.76, "highest_filled_level_eV": -3.33, "dipole_D": 2.08, "starts_tried": 9}, {"distance_Å": 2.0, "screening": -2.65e-05, "electrons": "36 σ, 37 π, 12 δ", "spin": 1, "S²": 0.76, "highest_filled_level_eV": -3.63, "dipole_D": 1.38, "starts_tried": 8}, {"distance_Å": 2.2, "screening": -0.000218, "electrons": "36 σ, 37 π, 12 δ", "spin": 1, "S²": 0.76, "highest_filled_level_eV": -3.95, "dipole_D": 0.48, "starts_tried": 7}]}, "convergence_with_the_basis": [{"distance_Å": 0.45, "r²SCAN_eV": {"double_zeta": 3424.4, "triple_zeta": 3381.3, "quadruple_zeta": 3371.4}, "triple_over_quadruple_in_%": 0.3}, {"distance_Å": 0.9, "r²SCAN_eV": {"double_zeta": 308.5, "triple_zeta": 305.4, "quadruple_zeta": 304.7}, "triple_over_quadruple_in_%": 0.2}, {"distance_Å": 1.4, "r²SCAN_eV": {"double_zeta": 36.44, "triple_zeta": 36.19, "quadruple_zeta": 36.02}, "triple_over_quadruple_in_%": 0.5}, {"distance_Å": 1.8, "r²SCAN_eV": {"double_zeta": 4.594, "triple_zeta": 4.505, "quadruple_zeta": 4.468}, "triple_over_quadruple_in_%": 0.8}], "against_VASP": {"about": "How close VASP's PAW files can come. These are other runs than those above: r²SCAN without spin and with Fermi smearing of 0.3 eV, for the pair and its atoms, so that both codes treat spin and occupations alike. The values are free energies. VASP had its PBE-made files, a cubic box of 11 Å and the stated cutoff. Its error is against PySCF with all electrons, and includes those of its frozen cores, its overlapping spheres, its cutoff and its box, and that of PySCF's basis. The box's reached 3.5% in tests with Cs, at 3 eV. VASP's error is given as a percentage only where the all-electron repulsion is over 3 eV. A null is a run that didn't converge or finish, as VASP's may not where its spheres overlap far.", "values": [{"distance_Å": 1.0, "all_electrons_eV": 191.5, "VASP_eV": {"Ge and I at 400 eV": 145.6, "Ge_d and I at 400 eV": 121.3, "Ge_sv_GW and I_sv_GW at 900 eV": 224.8}, "error_in_%": {"Ge and I at 400 eV": -24.0, "Ge_d and I at 400 eV": -36.6, "Ge_sv_GW and I_sv_GW at 900 eV": 17.4}}, {"distance_Å": 1.1, "all_electrons_eV": 123.7, "VASP_eV": {"Ge and I at 400 eV": 110.8, "Ge_d and I at 400 eV": 89.33, "Ge_sv_GW and I_sv_GW at 900 eV": 135.5}, "error_in_%": {"Ge and I at 400 eV": -10.4, "Ge_d and I at 400 eV": -27.8, "Ge_sv_GW and I_sv_GW at 900 eV": 9.6}}, {"distance_Å": 1.2, "all_electrons_eV": 81.7, "VASP_eV": {"Ge and I at 400 eV": 81.93, "Ge_d and I at 400 eV": 66.83, "Ge_sv_GW and I_sv_GW at 900 eV": 85.65}, "error_in_%": {"Ge and I at 400 eV": 0.3, "Ge_d and I at 400 eV": -18.2, "Ge_sv_GW and I_sv_GW at 900 eV": 4.8}}, {"distance_Å": 1.3, "all_electrons_eV": 54.48, "VASP_eV": {"Ge and I at 400 eV": 58.42, "Ge_d and I at 400 eV": 49.19, "Ge_sv_GW and I_sv_GW at 900 eV": 55.6}, "error_in_%": {"Ge and I at 400 eV": 7.2, "Ge_d and I at 400 eV": -9.7, "Ge_sv_GW and I_sv_GW at 900 eV": 2.1}}, {"distance_Å": 1.4, "all_electrons_eV": 36.16, "VASP_eV": {"Ge and I at 400 eV": 39.93, "Ge_d and I at 400 eV": 34.85, "Ge_sv_GW and I_sv_GW at 900 eV": 36.33}, "error_in_%": {"Ge and I at 400 eV": 10.4, "Ge_d and I at 400 eV": -3.6, "Ge_sv_GW and I_sv_GW at 900 eV": 0.5}}, {"distance_Å": 1.5, "all_electrons_eV": 23.54, "VASP_eV": {"Ge and I at 400 eV": 26.1, "Ge_d and I at 400 eV": 23.55, "Ge_sv_GW and I_sv_GW at 900 eV": 23.53}, "error_in_%": {"Ge and I at 400 eV": 10.9, "Ge_d and I at 400 eV": 0.0, "Ge_sv_GW and I_sv_GW at 900 eV": -0.1}}, {"distance_Å": 1.6, "all_electrons_eV": 14.78, "VASP_eV": {"Ge and I at 400 eV": 16.24, "Ge_d and I at 400 eV": 15.05, "Ge_sv_GW and I_sv_GW at 900 eV": 14.8}, "error_in_%": {"Ge and I at 400 eV": 9.9, "Ge_d and I at 400 eV": 1.8, "Ge_sv_GW and I_sv_GW at 900 eV": 0.1}}, {"distance_Å": 1.8, "all_electrons_eV": 4.491, "VASP_eV": {"Ge and I at 400 eV": 4.878, "Ge_d and I at 400 eV": 4.566, "Ge_sv_GW and I_sv_GW at 900 eV": 4.516}, "error_in_%": {"Ge and I at 400 eV": 8.6, "Ge_d and I at 400 eV": 1.7, "Ge_sv_GW and I_sv_GW at 900 eV": 0.6}}, {"distance_Å": 2.0, "all_electrons_eV": -0.314, "VASP_eV": {"Ge and I at 400 eV": -0.209, "Ge_d and I at 400 eV": -0.333, "Ge_sv_GW and I_sv_GW at 900 eV": -0.301}}, {"distance_Å": 2.2, "all_electrons_eV": -2.378, "VASP_eV": {"Ge and I at 400 eV": -2.36, "Ge_d and I at 400 eV": -2.394, "Ge_sv_GW and I_sv_GW at 900 eV": -2.373}}]}, "run_times": ["a free atom's levels in PySCF, in r²SCAN and then Hartree–Fock, to choose its frozen core, 2 runs (1 atoms): 3 to 10 s each on 16 vCPUs (AMD EPYC).", "all-electron runs of a free atom in PySCF: a search of its configurations in r²SCAN, and then LDA, PBE0, ωB97M-V, Hartree–Fock, MP2 and CCSD(T), 2 runs (1 atoms): 18 to 57 s each on 16 vCPUs (AMD EPYC).", "all-electron runs of the pair at each distance in PySCF: a search of its configurations in r²SCAN, and then LDA, PBE0, ωB97M-V, Hartree–Fock, MP2 and CCSD(T) (2 atoms): 3,530 s on 32 vCPUs (Intel Xeon).", "a search of the pair's configurations, in all-electron Hartree–Fock in PySCF (2 atoms): 469 s on 16 vCPUs (AMD EPYC).", "all-electron r²SCAN single points without spin in PySCF, of the pair and its atoms (2 atoms): 119 s on 16 vCPUs (Intel Xeon)."]}